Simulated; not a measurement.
{"formula": "Tl2MnCl2F2", "space_group": "I4/mmm", "property": "altermagnetism and spin splitting", "method": {"name": "r²SCAN+U+rVV10 (U = 1.7 eV on Mn)", "program": "dft", "known_error": "Its classing of a given order agreed with a second analysis for all 137 antiferromagnets in our tests, so it is as sure as the calculated order and structure."}, "notes": ["In the calculated order, spins are opposed in all of the Mn–Mn pairs at 4.37 Å and in none at 6.18 Å. The real crystal's pattern can be another.", "The values leave out spin–orbit coupling.", "The remaining notes are on the crystal's structure and ground state.", "In our tests on five chlorides and bromides, the gap in r²SCAN with a U was up to 1.5 eV too narrow. We have tested no fluoride, whose gap may be several eV too narrow.", "With spin–orbit coupling a gap in r²SCAN+U+rVV10 is usually too narrow, so it needn't be nearer the real one than the gap without.", "r²SCAN+U+rVV10 can choose the wrong magnetic order, or give one to a crystal that really has none."], "structure": {"cell": {"a": 4.37, "c": 15.586}, "sites": [["Tl", "4e", 0, 0, 0.3699], ["Mn", "2a", 0, 0, 0], ["Cl", "4e", 0, 0, 0.1625], ["F", "4c", 0, 0.5, 0]], "relaxed_in": "r²SCAN+U+rVV10 (U = 1.7 eV on Mn)", "starting_structure": "a calculated one from the Alexandria database"}, "values": {"is_altermagnet": false, "largest_spin_moment_within_a_sphere_μB": 4.29}, "ground_state": {"method": "r²SCAN+U+rVV10", "program": "dft", "energy_above_hull_meV_per_atom": 28, "magnetic_order": "antiferromagnetic"}, "notes_on_the_results": {"notes": ["It isn't an altermagnet, since a translation takes one spin's atoms to the other's, which makes the two spins' bands the same at every k-point. None of the orders that were searched is one."]}}